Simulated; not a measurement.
{"title": "A matched pair for the selective deposition of TiO₂: TiCl₄, with no inhibitor, on TiN(100) and on HfO₂", "precursor": "TiCl₄ [titanium tetrachloride]", "series": ["Selective deposition: each precursor, with no inhibitor, on two surfaces. The first is bare TiN(100), and the second is amorphous HfO₂ with 6.7 OH per nm²", "Selective deposition: TiCl₄ [titanium tetrachloride], with no inhibitor, on two surfaces. The first is bare TiN(100), and the second is each member in turn"], "method": "Plane-wave PAW DFT, on periodic slabs. Learned potentials quenched any glass and proposed the poses and paths, and r²SCAN+rVV10 refined the lowest, so it gives the structures, bond lengths and charges. The other functionals' energies are single points on those structures, with hybrids only where the slab has a gap. A lower pose or path may exist, and only a few sorts of first reaction were searched.", "known_errors": "Such calculations failed our test of whether they predict a measured selectivity. A kinetic rule, which we fixed beforehand, turned their energies into a call of growth on one surface, on the other, or with no selectivity. It was right for 22 of 50 published cases (44%), where always saying “no selectivity” is right for 25. Of the 25 selective cases it got 6 and had 3 backwards, and it called 9 of the other 25 selective. Where all the functionals agreed it was right for 19 of 38. On 24 further cases it got 11, as does that same guess. This tests the slabs, the energies and that rule together, and says nothing of any one energy's accuracy. The simpler comparisons of rates that are given here weren't tested themselves, and neither they nor the methods' agreement should be read as a forecast of whether or where a film grows. Each surface is one small, ideal patch, which is taken to stay as it is. A rate is that of the most reactive site that was found, however scarce, so a face with few such sites can seem as reactive as one with many. Steps, grain boundaries, dirt, later reactions, the precursor's decomposition in the gas and the growth of nuclei are left out, so a ratio of first steps' rates isn't a film's selectivity. This method's transition states missed our check against measurements: r²SCAN+rVV10 put 18 of 19, mostly of small molecules on silicon and metals, lower against the gas than experiments do, and was off by 0.38 eV on average (76% of their mean size, or 3.7 decades in a rate at 250 °C), and rev-vdW-DF2 by 0.30 eV (59%). A second check judged r²SCAN+rVV10's mean errors by pass marks that we fixed beforehand. Its measurements are mostly of small molecules, and its desorptions mostly of weakly bound ones, near 200 K. The 55 free-energy barriers to desorption from metals were 22% off, mostly too high, which passes, but is no better than guessing one value for all (rev-vdW-DF2 was 30% off, mostly too low, and misses). Without Au and Ag r²SCAN+rVV10's error is 32%, which would miss. The 31 on bare oxides and graphite were 18% off, which passes (rev-vdW-DF2 was 29% off, and misses). The 20 prefactors of desorption were 1.5 decades off, mostly too high, which only just passes, but is no better than guessing one value for all. The 16 free-energy barriers to a first reaction on metals were 26% off, mostly too low, which misses (rev-vdW-DF2 was 26% off, mostly too low, and misses). The 14 free-energy barriers to a layer's decomposition on metals were 51% off, mostly too high, which misses, and is no better than guessing one value for all (rev-vdW-DF2 was 50% off, and misses). The worst was four times too high, in a perfect layer that left its fragments no free site, and 3 more layers gave no value. The 10 chances that a precursor reacts at a collision were 4.2 decades off, too high in 8, which misses, and is no better than guessing one value for all (rev-vdW-DF2 was 4.0 decades off, too high in 8, and misses). About half of those references are our estimates from the dose that saturates a face, whereas the calculation is for its best site. The 12 chances that H₂ or CH₄ reacts at a collision with a metal were 1.6 decades off, too high in 12, which passes (rev-vdW-DF2 was 1.0 decades off, too high in 10, and passes). The 43 full layers' densities were 27% off, which misses. On metals the outcome was right for 42 of 43 molecules that react on heating, and 18 of 27 that leave whole, which misses. Another 5 of its slowest cases hadn't ended. No rate was checked for a precursor of Mo, Ru or Hf, on a native oxide, or for any precursor on a layer. ", "definitions": "Energies are electronic ones, in eV, with no zero-point term. A binding energy, a top and a reaction energy count from the surface and the molecule apart, and are negative where they lie lower. A reaction's top is its highest saddle, or what stands in for one, and its products may lie higher still. Its barrier is that top above the whole molecule's bound state, as it's given. No barrier was searched between that state and the gas or a path's start, so the desorption barrier is taken as the binding's size. A reaction's values are those of the site where its path was followed, and its product may lie lower at another. A table of the fastest reaction's rates takes each method's own fastest at each temperature. Where an earlier saddle is given, though, it does lie between the gas and the bound state, and the top is the highest after it. A star marks what is bound to the surface, and ·H a molecule or ligand that has taken up a hydrogen.", "rates": {"about": "Rates are by transition-state theory, from each named method's energies on r²SCAN+rVV10's structures, with a value for each temperature. The spread is the range of the methods' logarithms. rev-vdW-DF2 and optB88-vdW are close kin, so their agreement shows little. Gases are ideal, with their translation, rigid rotation, symmetry number and spin. Calculated vibrations are r²SCAN+rVV10's harmonic ones, of the whole molecule and of the surface's light atoms that it engages. A small imaginary one counts as real, and any under 50 cm⁻¹ is raised to that. Every site is taken to cover 0.2 nm², to match the calculated one, to ignore its neighbours and to trap each molecule that strikes it while it's empty. Desorption follows from that by detailed balance. Where an earlier saddle lies between the gas and the bound molecule, desorption has to cross that too. “At once” marks a constant over kT/h, about 10¹³ s⁻¹, where this theory fails and no spread is given. A reaction's rate is how fast an unreacted site is converted for good, if that were its only reaction. A product can fall back until its by-product leaves, or until a further step uses it up, which is assumed to take a second. Only the time that a site spends unreacted is counted, so a rate can exceed that step's. The rate includes the wait for a molecule, so it can't exceed the collisions, and methods that all reach that limit may still differ on the barrier. Tunnelling, other conformers and a weakly bound molecule's free gliding are left out, so the spread isn't the whole error. These are single steps on an ideal face, and not rates of growth.", "celsius": [150, 250, 350], "pressures_Pa": {"precursor": 10}}, "surfaces": {"TiN(100)": {"is": "bare TiN(100)", "work_function_eV": {"r²SCAN+rVV10": 2.79}}, "HfO₂": {"is": "amorphous HfO₂ with 6.7 OH per nm²", "note": "This is one patch of 1.2 nm² of one glass, whose sites differ from each other and from other patches'.", "slab's_band_edges_from_the_vacuum_eV": {"r²SCAN+rVV10": {"highest_filled": -5.69, "lowest_empty": -1.4}, "HSE06-D3(BJ)": {"highest_filled": -6.39, "lowest_empty": -1.07}}}}, "precursor_on_the_clean_surfaces": {"TiN(100)": {"cell": "1.16 nm², 104 atoms before the gas, 3×3 k-points and 510 eV", "whole_molecule": {"held_by": "1 bond between its Ti and the face's N and 4 bonds between its Cl and the face's Ti", "shortest_distances_Å": {"its Ti to the face's N": 1.95, "its Cl to the face's Ti": 2.5}, "its_most_stretched_bond": "Ti–Cl, by 10%", "bader_charge_of_the_bound_molecule_e": -0.97, "binding_energy_eV": {"r²SCAN+rVV10": -4.39, "rev-vdW-DF2": -3.84, "optB88-vdW": -4.01, "spread": "0.55 eV (13%)"}, "vibrations": "calculated", "desorption": {"log10_prefactor_per_second_at_250_C": 18.5, "log10_rate_constant_per_second": {"r²SCAN+rVV10": [-32.5, -22.7, -16.1], "rev-vdW-DF2": [-25.9, -17.4, -11.7], "optB88-vdW": [-27.9, -19.0, -13.0], "spread": [6.6, 5.3, 4.4]}}}, "fastest_reaction_by_r²SCAN+rVV10_at_250_C": {"equation": "TiCl₄ → TiCl₃* + Cl*", "doubts": ["Some of these results are doubtful; see the notes after them."], "sort": "scission of its Ti–Cl bond", "lengths_at_its_top_Å": {"Ti–Cl, parting": 3.87}, "bader_charge_of_the_gas's_atoms_at_its_end_e": -1.14, "barrier_eV": {"r²SCAN+rVV10": 1.26, "rev-vdW-DF2": 1.23, "optB88-vdW": 1.2, "spread": "0.06 eV (5%)"}, "top_eV": {"r²SCAN+rVV10": -3.12, "rev-vdW-DF2": -2.61, "optB88-vdW": -2.8, "spread": "0.51 eV (16%)"}, "reaction_energy_eV": {"r²SCAN+rVV10": -3.37, "rev-vdW-DF2": -2.76, "optB88-vdW": -2.97, "spread": "0.61 eV (18%)"}, "vibrations": "calculated", "log10_prefactor_per_second_at_250_C": 13.4, "notes_on_the_results": {"doubts": ["By r²SCAN+rVV10 at 250 °C its product mostly falls back, so its rate rests on the assumed further step, and would be higher if that is quicker."]}}, "log10_rate_of_the_fastest_reaction_per_site_per_second": {"r²SCAN+rVV10": [-10.8, -8.5, -6.9], "rev-vdW-DF2": [-11.6, -9.2, -7.5], "optB88-vdW": [-11.1, -8.7, -7.1], "spread": [0.8, 0.7, 0.6]}}, "HfO₂": {"cell": "1.19 nm², 105 atoms before the gas, 1×1 k-points and 540 eV", "doubts": ["Some of these results are doubtful; see the notes after them."], "whole_molecule": {"held_by": "2 bonds between its Ti and the face's O, 2 bonds between its Cl and the face's Hf and 3 hydrogen bonds between its Cl and the face's H", "shortest_distances_Å": {"its Ti to the face's O": 1.73, "its Cl to the face's Hf": 2.61, "its Cl to the face's H": 2.01}, "its_most_stretched_bond": "Ti–Cl, by 23%", "bader_charge_of_the_bound_molecule_e": -0.39, "binding_energy_eV": {"r²SCAN+rVV10": -2.24, "rev-vdW-DF2": -1.76, "optB88-vdW": -1.94, "HSE06-D3(BJ)": -2.45, "ωB97M-V": -2.33, "spread": "0.69 eV (31%)"}, "vibrations": "calculated", "desorption": {"log10_prefactor_per_second_at_250_C": 18.3, "log10_rate_constant_per_second": {"r²SCAN+rVV10": [-6.9, -2.1, 1.2], "rev-vdW-DF2": [-1.1, 2.6, 5.1], "optB88-vdW": [-3.3, 0.8, 3.6], "HSE06-D3(BJ)": [-9.4, -4.1, -0.5], "ωB97M-V": [-8.0, -2.9, 0.5], "spread": [8.3, 6.7, 5.6]}}}, "fastest_reaction_by_r²SCAN+rVV10_at_250_C": {"equation": "O–H* + TiCl₄ → O–TiCl₃* + HCl", "sort": "exchange of its Cl with the face's O–H", "lengths_at_its_top_Å": {"O–H, parting": 1.13, "H–Cl, forming": 1.63, "Ti–O, forming": 1.84}, "barrier_eV": {"r²SCAN+rVV10": 0.89, "rev-vdW-DF2": 0.75, "optB88-vdW": 0.78, "HSE06-D3(BJ)": 0.9, "ωB97M-V": 0.99, "spread": "0.24 eV (27%)"}, "top_eV": {"r²SCAN+rVV10": -1.36, "rev-vdW-DF2": -1.0, "optB88-vdW": -1.16, "HSE06-D3(BJ)": -1.55, "ωB97M-V": -1.34, "spread": "0.55 eV (40%)"}, "reaction_energy_with_the_by_product_in_the_gas_eV": {"r²SCAN+rVV10": -1.43, "rev-vdW-DF2": -1.13, "optB88-vdW": -1.27, "HSE06-D3(BJ)": -1.65, "ωB97M-V": -1.66, "spread": "0.53 eV (37%)"}, "desorption_barrier_of_the_by_product_eV": {"r²SCAN+rVV10": 0.29, "rev-vdW-DF2": 0.24, "optB88-vdW": 0.28, "HSE06-D3(BJ)": 0.29, "ωB97M-V": 0.24, "spread": "0.05 eV (17%)"}, "vibrations": "calculated", "log10_prefactor_per_second_at_250_C": 12.8}, "log10_rate_of_the_fastest_reaction_per_site_per_second": {"r²SCAN+rVV10": [3.7, 4.2, 4.2], "rev-vdW-DF2": [4.2, 4.2, 4.2], "optB88-vdW": [4.2, 4.2, 4.2], "HSE06-D3(BJ)": [3.6, 4.2, 4.2], "ωB97M-V": [2.6, 4.1, 4.2], "spread": [1.6, 0.1, 0.0]}, "other_reactions": [{"equation": "TiCl₄ → TiCl₃* + Cl*", "doubts": ["Some of these results are doubtful; see the notes after them."], "r²SCAN+rVV10": {"earlier_saddle_on_the_way_to_the_bound_molecule_eV": -1.4, "top_eV": -1.68, "reaction_energy_eV": -1.83}, "notes_on_the_results": {"doubts": ["At 250 °C its product mostly falls back.", "Its path starts from a form in which a proton has moved. The one way there that DFT traced has a saddle above the rest of its path, at about -1.40 eV in r²SCAN+rVV10. The bound molecule lies behind that too, so it counts in the rate from the gas, but not in the barrier from there. Another way might be lower."]}}], "notes_on_the_results": {"doubts": ["One of the face's protons moved to, or well towards, another atom under the bound molecule. The binding includes that, and no barrier to it was searched for.", "The bound molecule has a bond far longer than in the gas (Ti–Cl, by 23%), so it's only loosely called whole."]}}}, "comparison": {"about": "These are calculated steps on ideal slabs, and no forecast of whether or where a film grows, even where the methods agree. A rule that we built on such steps called 22 of 50 published cases of selective deposition rightly (44%), where always saying “no selectivity” gets 25. What follows comes from the same states as the rates above. The precursor's uptake is how often an empty site gains it for at least a second. Where the bound molecule stays that long, every collision is assumed to count, less any that a calculated saddle before that state turns back. Otherwise it's the collisions times the chance of its likeliest reaction that leaves its central atom there. It has a range where a product can fall back or carry that atom off, or where the whole molecule, if it ignored its neighbours, would fill most sites but leaves within a second, as the further step that uses that state up takes a second or no time. Where r²SCAN+rVV10 has a by-product leave within that second, its calculated exit is the further step, and gives no range.", "log10_of_the_precursor's_uptake_on_TiN(100)_over_that_on_HfO₂": {"r²SCAN+rVV10": [0.0, 0.0, 0.0], "rev-vdW-DF2": [0.0, 0.0, 0.0], "optB88-vdW": [0.0, 0.0, 0.0], "spread": [0.0, 0.0, 0.0]}, "at_250_C": "By r²SCAN+rVV10, on TiN(100) the precursor binds by 4.4 eV and stays, and is assumed to be taken up at every collision, which is an upper limit, as any barrier on its way in is left out. On HfO₂ the precursor binds by 2.2 eV and stays, and is taken up over a saddle on its way in, at about 10^4 s⁻¹. On HfO₂ its bound state already has a bond far longer than in the gas, and so is partly reacted. Its calculated uptake is within tenfold on the two by all 3 methods. It's over 1 s⁻¹ on both by all 3 methods."}, "run_times": {"about": "Measured hours of all the calculations that this pair draws on, most of which other records share. A card is a GPU.", "programs": ["dft", "dft", "PET-MAD-S 1.6.0", "simple-dftd3 1.7"], "r²SCAN+rVV10": {"core_hours": 228.48}, "rev-vdW-DF2": {"core_hours": 11.84}, "optB88-vdW": {"core_hours": 12.12}, "HSE06-D3(BJ)": {"core_hours": 31.67, "card_hours": 0.03}, "ωB97M-V": {"core_hours": 51.6, "card_hours": 0.06}, "searches, and other runs": {"core_hours": 92.5, "card_hours": 0.08}}}